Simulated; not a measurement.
{"formula": "HfTiNb4", "space_group": "P-1", "property": "orbital make-up of the electronic states", "method": {"name": "r²SCAN, with Löwdin's projections of the states", "program": "our DFT code", "known_error": "In our tests on 61 crystals, our DFT code and VASP agreed within 0.05 eV on a centre and 1 point on a share nine times in ten, but another choice of orbitals often changes a share by 10 to 60% of itself, and typically moves a centre by 0.1 eV, or by 0.3 for an early metal's d and 0.7 for a metal's p."}, "notes": ["Our DFT code projects the states on free atoms' orbitals, made orthogonal by Löwdin's method, and our own script averages over energy, so counts and shares are approximate.", "A shell's centre is the mean energy of the middle 80% of its filled states, over all its element's atoms, and its marks are the means around their 10% and 90% points. Its count includes its share of the bonds, so a formally empty shell has one too.", "Energies are from the Fermi level, and states are counted down to −17 eV. A shell may have gaps between its marks, so its centre is a mean and needn't be a level. Weight in a distant band can pull a mark far out, and the centre too.", "Densities of states are of both spins, and are converged to about 5%, except beside narrow peaks and in dips. Those at the Fermi level are averaged over about 0.1 eV, so beside a steep edge they take in its tail.", "The rest of the states lies in shells that aren't named, such as most elements' outer s, or in no orbital, as between the atoms. Most metals' empty p shells aren't projected on, so their neighbours' counts and shares take in part of that weight.", "These states are calculated without spin–orbit coupling, which would split Hf 5d."], "structure": {"cell": {"a": 3.351, "b": 5.527, "c": 6.714, "alpha": 68.33, "beta": 88.18, "gamma": 75.13}, "sites": [["Hf", "1a", 0, 0, 0], ["Ti", "1b", 0, 0, 0.5], ["Nb", "2i", 0.3336, 0.3507, 0.6522], ["Nb", "2i", 0.3347, 0.3504, 0.1635]], "relaxed_in": "r²SCAN", "starting_structure": "a calculated one from the Alexandria database"}, "values": {"filled_shells": {"Hf 5d": {"electrons_per_atom": 3.0, "centre_eV": -1.66, "lower_mark_eV": -3.2, "upper_mark_eV": -0.3}, "Ti 3d": {"electrons_per_atom": 2.7, "centre_eV": -1.19, "lower_mark_eV": -2.8, "upper_mark_eV": -0.2}, "Nb 4d": {"electrons_per_atom": 4.4, "centre_eV": -1.64, "lower_mark_eV": -3.2, "upper_mark_eV": -0.4}}, "states_at_the_fermi_level_per_eV_per_atom": 1.32, "mean_states_per_eV_per_atom_in_ranges_from_the_fermi_level": {"−1.5 to 0 eV": 1.48, "−0.3 to 0 eV": 1.26, "0 to 0.3 eV": 1.35, "0 to 1.5 eV": 0.82}, "shares_at_the_fermi_level_percent": {"Nb 4d": 52, "Ti 3d": 19, "Hf 5d": 13, "the rest": 15}, "states_at_the_fermi_level_per_eV_per_atom_of_its_element": {"Hf 5d": 1.03, "Ti 3d": 1.52, "Nb 4d": 1.04}}, "ground_state": {"method": "r²SCAN", "program": "our DFT code", "energy_above_hull_meV_per_atom": 65, "magnetic_order": "none"}, "notes_on_the_results": {"notes": ["Within 1.5 eV of the Fermi level the density of states, per eV and atom and averaged over about 0.1 eV, is highest (1.78) at −1.15 eV. It stays above half of that from −1.68 to +0.68 eV, which reaches beyond those 1.5 eV. Within 1.5 eV of the Fermi level it is lowest (0.41) at +1.20 eV."]}, "run_times": {"this_property": ["Our DFT code, r²SCAN single point with density of states (6 atoms, 462 k-points, 2,860-point k-mesh for the density of states): 46 s on 16 vCPUs (AMD EPYC)."]}}